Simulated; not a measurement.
{"formula": "Zn(H2PO4)2·2H2O", "space_group": "P2_1/c", "property": "one free layer's structure and bands, and the energy to peel it off the crystal", "method": {"name": "r²SCAN+rVV10, with HSE06 for the gap that is marked so", "program": "dft", "known_error": "In our tests its exfoliation energies lay within the wide scatter of measurements for three crystals and 35% under the one measurement for a fourth, the gaps of 11 monolayers were on average a fifth narrower than tunnelling spectra give on a substrate (which itself narrows them), and the ionisation energies of three dichalcogenides were within 0.15 eV of the usual values on a substrate, so that with the narrow gaps their affinities came out 0.4 to 0.6 eV too large, while wide-gap BN's ionisation energy was 1.5 eV too small. Those tests were all without HSE06."}, "notes": ["Energies are for each Å² that the layer has in the crystal.", "The layers touch through hydrogen atoms and may be held by hydrogen bonds, which hold none of the crystals in our tests.", "The layer's values leave out spin–orbit coupling.", "The shortest contact between the crystal's layers is H–O.", "The layer was relaxed with about 14 Å of vacuum between its images, keeping its symmetry, and wasn't tested for distortions or unstable vibrations. Its cell is converged to about 0.3% by its stress, with any steps made between relaxations in fixed cells.", "The space group and the ground state are the bulk crystal's, as are the sizes of the errors in the later notes, though their warnings about the method hold for the layer too.", "The remaining notes are on the crystal's structure and ground state.", "The gap in r²SCAN+rVV10 is typically 20 to 30% too narrow, by our tests."], "caution": "Some of these results are doubtful; see the notes after them.", "values": {"exfoliation_energy_meV_per_Å2": 31.9, "exfoliation_energy_meV_per_atom": 65, "exfoliation_energy_without_relaxing_the_layer_meV_per_Å2": 64.5, "layer_band_gap_eV": 5.68, "layer_gap_is_direct": true, "layer_valence_top_at": "Γ", "layer_conduction_bottom_at": "Γ", "layer_band_gap_hse06_eV": 6.77, "layer_ionisation_energy_eV": 6.97, "layer_electron_affinity_eV": 1.28, "layer_magnetic_order": "none", "layer_thickness_between_outermost_nuclei_Å": 4.91, "layer_strain_when_freed_percent": {"least": -4.4, "greatest": -3.7}, "layer_spacing_in_the_crystal_Å": 4.3, "shortest_contact_between_layers_Å": 1.65}, "structure": {"free_layer": {"layer_group_in_its_standard_setting": "p2_1/b11", "cell": {"a": 8.282, "b": 9.458, "gamma": 90.0}, "columns": ["element", "x", "y", "height_Å"], "atoms": [["Zn", 0.0, 0.5, 0.0], ["Zn", 0.5, 0.0, 0.0], ["H", 0.0031, 0.4403, -2.456], ["H", 0.5031, 0.0597, -2.456], ["H", 0.3226, 0.0354, -2.086], ["H", 0.8226, 0.4646, -2.086], ["H", 0.0671, 0.0068, -1.215], ["H", 0.5671, 0.4932, -1.215], ["H", 0.0695, 0.7732, -0.838], ["H", 0.5695, 0.7268, -0.838], ["H", 0.4305, 0.2732, 0.838], ["H", 0.9305, 0.2268, 0.838], ["H", 0.4329, 0.5068, 1.215], ["H", 0.9329, 0.9932, 1.215], ["H", 0.1774, 0.5354, 2.086], ["H", 0.6774, 0.9646, 2.086], ["H", 0.4969, 0.9403, 2.456], ["H", 0.9969, 0.5597, 2.456], ["P", 0.1601, 0.19, -0.104], ["P", 0.6601, 0.31, -0.104], ["P", 0.3399, 0.69, 0.104], ["P", 0.8399, 0.81, 0.104], ["O", 0.4299, 0.9932, -2.047], ["O", 0.9299, 0.5068, -2.047], ["O", 0.1278, 0.095, -1.394], ["O", 0.6278, 0.405, -1.394], ["O", 0.4811, 0.6519, -0.903], ["O", 0.9811, 0.8481, -0.903], ["O", 0.1519, 0.342, -0.517], ["O", 0.6519, 0.158, -0.517], ["O", 0.1804, 0.6476, -0.514], ["O", 0.6804, 0.8524, -0.514], ["O", 0.3196, 0.1476, 0.514], ["O", 0.8196, 0.3524, 0.514], ["O", 0.3481, 0.842, 0.517], ["O", 0.8481, 0.658, 0.517], ["O", 0.0189, 0.1519, 0.903], ["O", 0.5189, 0.3481, 0.903], ["O", 0.3722, 0.595, 1.394], ["O", 0.8722, 0.905, 1.394], ["O", 0.0701, 0.4932, 2.047], ["O", 0.5701, 0.0068, 2.047]], "relaxed_in": "r²SCAN+rVV10"}, "bulk_crystal": {"cell": {"a": 5.217, "b": 9.894, "c": 8.601, "beta": 124.42}, "sites": [["Zn", "2a", 0, 0, 0], ["H", "4e", 0.1207, 0.222, 0.5105], ["H", "4e", 0.4063, 0.576, 0.3351], ["H", "4e", 0.4186, 0.0481, 0.7295], ["H", "4e", 0.4605, 0.6103, 0.0996], ["P", "4e", 0.0978, 0.7157, 0.838], ["O", "4e", 0.0159, 0.1678, 0.8581], ["O", "4e", 0.1348, 0.6323, 0.3631], ["O", "4e", 0.1405, 0.1668, 0.6161], ["O", "4e", 0.4145, 0.6426, 0.9764], ["O", "4e", 0.4685, 0.0363, 0.2083]], "relaxed_in": "r²SCAN+rVV10", "starting_structure": "a calculated one from the Materials Project"}}, "ground_state": {"method": "r²SCAN+rVV10", "program": "dft", "energy_above_hull_meV_per_atom": 0, "magnetic_order": "none"}, "notes_on_the_results": {"notes": ["The layer changes its shape when it's freed, with atoms moving by up to 1.3 Å.", "Where the edges lie is less sure than the gap, since other valleys may come close.", "In HSE06, by the DFT code, at the same positions and without spin–orbit coupling, the layer's gap is 6.77 eV, direct or nearly so. The crystal's gap in HSE06 is 7.05 eV.", "The lowest empty level lies so near the vacuum's that it may be a diffuse state, which spreads out from the layer's faces. Its depth, and so the gap and the affinity, can depend much on the functional.", "The remaining notes are on the crystal's structure and ground state.", "Learned potentials relaxed some other structures of this formula and put them higher, and DFT didn't calculate them, so one may still be lower."]}, "run_times": {"this_property": ["r²SCAN+rVV10 single point, 5 runs (42 atoms): from 9 s (63 k-points) to 12 s (9 k-points, cell with vacuum) on 16 vCPUs (AMD EPYC), summing to 51 s.", "r²SCAN+rVV10 relaxation in a fixed cell, 6 runs (42 atoms, 9 k-points, cell with vacuum): from 18 s (6 steps) to 37 s (15 steps) on 16 vCPUs (AMD EPYC), summing to 2.5 min.", "r²SCAN+rVV10 single point with band energies, 2 runs (42 atoms, 9 k-points, cell with vacuum): 16 s (bands at 12 k-points) and 31 s (bands at 45 k-points) on 16 vCPUs (AMD EPYC).", "HSE06 single point with band energies (42 atoms, 4 k-points, bands at 1 k-point, cell with vacuum): 28 s on 32 vCPUs (AMD EPYC).", "HSE06 single point with band energies (42 atoms, 20 k-points, bands at 2 k-points): 28 s on 16 vCPUs (AMD EPYC).", "Together these used 88 vCPU-minutes."]}}